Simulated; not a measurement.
{"step": "CCHCHCHCC* → CHCHCHC* + C2*", "face": "tetragonal WSi₂(112)", "about": "Part of a network of reactions for the thermal atomic layer deposition of WSi2 on itself. The slab was cut from the crystal at rev-vdW-DF2's lattice (a = 3.226, c = 7.858 Å), and is 8.4 Å thick, with its lowest 57% of atoms held and Si outermost. In rev-vdW-DF2 it had the lowest surface energy of 19 endings of 9 low-index faces that aren't polar, each in its smallest cell, at chemical potentials midway between those of the film's equilibria with its two neighbouring solids. In rev-vdW-DF2's tests of this slab with Cl, CO and an adatom, a finer k-mesh than the energies' moved an energy of adsorption by up to 0.005 eV (0.3%), a wider cell (where the site was the same) by 0.04 eV (2.4%), and more held layers by 0.09 eV (5.5%), where the percentages are of those energies' mean size. Its outer atoms shift off their symmetric places, in patterns that lie within 0.02 eV a cell of one another. The film is taken to be this form of the crystal, though it may grow in another, or be amorphous.", "method": "Plane-wave PAW DFT in our DFT code. rev-vdW-DF2 made the structures and vibrations, from starts that learned potentials proposed, and r²SCAN+rVV10, optB88-vdW and RPBE are single points on those structures. optB88-vdW is close kin to rev-vdW-DF2, so their agreement shows little, and RPBE has no dispersion, so it binds large fragments too weakly. A star marks what is adsorbed. Each fragment is alone in its cell on a clean face, where a film that grows is crowded and rough. Energies are electronic, with no zero-point energy unless they say so. The slab is W24Si60, with its lowest 48 atoms held, in a cell of 1.24 nm² by 25 Å, with a dipole correction. Its k-mesh is 2×2 shifted for structures and 3×3 for energies, which are extrapolated from a Gaussian smearing of 0.2 eV. Each energy had a search for lower electronic states. rev-vdW-DF2's also tested for a magnet, and the other methods have spin only where it found one. Wavenumbers are with the slab held still, so by the reduced mass the stretch of a bond to one of its atoms is too low, by up to about half where that atom is much the lighter. Reactants and products are each at their lowest found, and apart, from runs that aren't among those timed here. Atoms count as bonded within 1.22 times the sum of their covalent radii plus 0.1 Å, and hollows of different stacking aren't told apart.", "search": "The learned potential PET-MAD began 18 scans and 40 guesses with the bonds half made, and refined the lowest, which it also tried at 24 other places. Another learned potential climbed from 32 copies of the lowest tops. DFT tried 4 of the lowest paths, and a lower one may exist. Moves between sites and conformers are taken to be faster than the step. One calculator jumped between all these structures, which is the likely cause of any warning on its trajectory's energy.", "known_errors": ["Against 15 barriers of small molecules on Ru, Rh, Ir and NiAl, derived from measurements (three are those of functionals that match molecular beams, one of them RPBE), the mean absolute error was 0.41 eV (46% of the mean size) in rev-vdW-DF2, 0.50 (55%) in r²SCAN+rVV10, 0.35 (39%) in optB88-vdW and 0.16 (18%) in RPBE. On average rev-vdW-DF2 put the 7 from the gas 0.56 eV (77%) too low, the 5 splittings on the surface 0.29 eV (31%) too low and the 3 recombinations 0.28 eV (22%) too high. In rev-vdW-DF2, 29 differences between them of over 0.2 eV (0.87 on average) were 58% off, and 86% had the right sign. So rev-vdW-DF2 missed our pass mark (0.2 eV and 25%, with differences under 50% off and 85% right in sign). RPBE met it. Trends between faces are barely tested. No measured case had a halogen, a precursor or a large ligand, or was on Mo or a silicide.", "A random 162 steps were searched again on PET-MAD alone, about three times as hard and from another seed. In rev-vdW-DF2 its top was over 0.1 eV lower (about 14% of a typical barrier) in 24, and that much higher in 11. Only 10 of the lower ones were converged saddles that lead to the products, and those were at most 0.5 eV lower.", "As a test of the program alone, VASP made r²SCAN+rVV10 single points on the same structures for 1099 steps of smaller fragments without spin. Its barriers differed from our DFT code's by a mean 0.004 eV (0.6% of their mean size), and by at most 0.03."], "outcome": "The top is a saddle that was converged on DFT's forces, with a negative curvature along its mode. DFT relaxations from its two sides gave the structures before and after it. Those could stop at 0.05 eV/Å, so either may be a shelf and no true minimum.", "top_above_the_reactants_eV": {"rev-vdW-DF2": 1.79, "r²SCAN+rVV10": 1.9, "optB88-vdW": 1.75, "RPBE": 1.72, "range": "0.18 eV, 10% of their mean size (0.15 eV without RPBE)"}, "reaction_energy_eV": {"rev-vdW-DF2": 0.81, "r²SCAN+rVV10": 0.79, "optB88-vdW": 0.8, "RPBE": 0.83, "range": "0.04 eV, 5% of their mean size (0.02 eV without RPBE)", "signs": "agree"}, "rates": {"about": "By transition-state theory, at kT/h over the highest in free energy of the top and the two sides, with no tunnelling, diffusion or count of equivalent paths. Where two fragments meet, a constant is per site, and is to be multiplied by both coverages. The adsorbate's atoms vibrate harmonically on a rigid slab, with imaginary modes and those under 50 cm⁻¹ raised to that, which understates the entropy of what is loosely bound.", "°C": [200, 300, 400], "forward": {"rev-vdW-DF2_zero_point_change_to_the_top_eV": -0.07, "rev-vdW-DF2_prefactor_over_the_top_at_300_°C_per_s": "1.4e+13", "log10_rate_constant_per_s": {"rev-vdW-DF2": [-5.2, -2.0, 0.3], "r²SCAN+rVV10": [-6.4, -2.9, -0.5], "optB88-vdW": [-4.8, -1.6, 0.6], "RPBE": [-4.5, -1.4, 0.8], "range": [1.9, 1.5, 1.3], "range_without_RPBE": [1.6, 1.3, 1.1]}}, "backward": {"rev-vdW-DF2_zero_point_change_to_the_top_eV": -0.03, "rev-vdW-DF2_prefactor_over_the_top_at_300_°C_per_s": "7.6e+12", "log10_rate_constant_per_s": {"rev-vdW-DF2": [2.7, 4.5, 5.8], "r²SCAN+rVV10": [1.2, 3.3, 4.8], "optB88-vdW": [3.0, 4.7, 6.0], "RPBE": [3.6, 5.2, 6.4], "range": [2.4, 1.9, 1.6], "range_without_RPBE": [1.8, 1.4, 1.2]}}}, "in_rev-vdW-DF2": {"apart": {"CCHCHCHCC*": "C to 2 Si and 1 W; C to 1 W; C to 1 Si; C to 2 Si", "CHCHCHC*": "C to 2 Si and 1 W; C to 1 W; C to 1 Si", "C2*": "C to 1 Si and 1 W; C to 2 Si and 1 W"}, "along_the_path": {"before": {"eV_against_the_top_on_the_structures_mesh": -0.8, "parting_C2–C3_Å": 1.5, "bonded": "C to 2 Si and 1 W (×2); C to 1 Si and 1 W; C to 1 Si"}, "top": {"eV_against_the_top_on_the_structures_mesh": 0.0, "parting_C2–C3_Å": 2.12, "bonded": "C to 2 Si and 1 W (×2); C to 1 Si and 1 W; C to 1 Si"}, "after": {"eV_against_the_top_on_the_structures_mesh": -0.81, "parting_C2–C3_Å": 3.11, "bonded": "C to 2 Si and 1 W (×2); C to 1 Si and 1 W; C to 1 Si"}}, "at_the_top": {"bonds_to_the_slab_Å": {"C1–Si(s)": [1.9, 1.94], "C1–W(s)": [2.3], "C2–Si(s)": [1.94], "C2–W(s)": [2.18], "C3–Si(s)": [1.86], "C9–Si(s)": [1.82, 1.89], "C9–W(s)": [2.38]}, "own_bonds_Å": {"C1–C2": 1.38, "C3–H4": 1.09, "C3–C5": 1.42, "C5–H6": 1.09, "C5–C7": 1.39, "C7–H8": 1.1, "C7–C9": 1.44}, "bader_charge_e": -4.13, "bader_charges_e": {"C1": -1.35, "C2": -0.71, "C3": -0.61, "H4": 0.06, "C5": -0.01, "H6": 0.03, "C7": 0.01, "H8": 0.04, "C9": -1.58}, "work_function_eV": {"clean": 4.63, "with_it": 4.25}, "d_band_centre_of_the_bonded_atoms_when_clean_eV": -0.31, "largest_move_of_a_slab_atom_Å": 0.48, "wavenumbers_cm-1": "244i 156 165 249 336 374 380 410 484 499 546 571 709 730 830 844 920 1007 1091 1142 1178 1246 1375 1404 3031 3070 3095", "structure_Å": "C1 0.00 0.00 0.62; C2 -0.72 -1.16 0.81; C3 -0.83 -2.86 2.08; H4 0.14 -2.85 2.59; C5 -2.05 -2.99 2.79; H6 -2.10 -3.01 3.88; C7 -3.21 -3.07 2.02; H8 -4.20 -3.14 2.49; C9 -3.08 -2.95 0.60; W(s) 0.04 -1.37 -1.22; Si(s) -0.90 1.32 -0.41; Si(s) 1.87 0.16 0.14; Si(s) -1.22 -2.95 0.27; W(s) -3.20 -4.56 -1.16; Si(s) -4.16 -2.02 -0.53"}}, "run_times": ["a search for a fragment's poses with the learned potential PET-MAD (93 atoms): 603 s on 16 vCPUs (AMD EPYC).", "a search for a step's saddles with the learned potential PET-MAD (93 atoms): 1,001 s on 16 vCPUs (Intel Xeon).", "rev-vdW-DF2 search for a saddle and its ends in our DFT code, with the learned potential PET-MAD choosing the steps, 2 runs (93 atoms): 406 to 1,105 s each on 16 vCPUs (Intel Xeon).", "rev-vdW-DF2 relaxation of a slab in our DFT code (84 atoms): 26 s on 16 vCPUs (AMD EPYC).", "rev-vdW-DF2 single point on a slab in our DFT code, with a search for lower electronic states, 3 runs (84 to 93 atoms): 16 to 233 s each on 16 vCPUs (AMD EPYC).", "r²SCAN+rVV10 single point on a slab in our DFT code, with a search for lower electronic states, 2 runs (84 to 93 atoms): 82 to 332 s each on 16 vCPUs (AMD EPYC, Intel Xeon).", "optB88-vdW single point on a slab in our DFT code, with a search for lower electronic states, 2 runs (84 to 93 atoms): 29 to 42 s each on 16 vCPUs (AMD EPYC).", "RPBE single point on a slab in our DFT code, with a search for lower electronic states, 2 runs (84 to 93 atoms): 19 to 35 s each on 16 vCPUs (AMD EPYC).", "searches for saddles and their ends with a learned potential, and not DFT (93 atoms): 11 s on one shared H100.", "rev-vdW-DF2 force constants of an adsorbate by finite differences in our DFT code, 2 runs (93 atoms): 310 to 1,199 s each on 16 vCPUs (AMD EPYC, Intel Xeon)."]}